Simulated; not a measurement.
{"material": "amorphous SiO₂/largely crystalline HfO₂ with an oxide layer of 75% Sr and 25% Ca", "family": "dipole layers between amorphous silica and largely crystalline hafnia", "design": {"dopant": "Sr", "codopant": "Ca", "share": 25}, "added_cations_1e14_per_cm2": {"Ca": 1.81, "Sr": 5.44}, "method": "Learned potentials made this structure. NEP89 quenched the two films, and PET-MAD relaxed them, and then, with every mass set to 25 u, melted the middle of the stack at 5000 K, held it at 3200 K for 4.5 ps, cooled it to 1400 K in 9 ps and then to 100 K, and relaxed it. r²SCAN at 500 eV (PAW, Γ point, dipole correction) then relaxed it for up to 12 steps, towards 0.12 eV/Å. Atoms tagged 0 stayed where the potentials put them, and those tagged 2 moved as one body. The undoped stacks' and crystalline oxides' values were calculated beforehand in the DFT code, with the same PAW files. A threshold shift is the vacuum step of a blank, which is the same stack with a layer of HfO₂, less this stack's.", "check_against_measurements": "This method missed its check: for six elements, differences between mean shifts were 0.32 V off, where 0.25 was allowed and predicting no change gives 0.44. That supports a large change's direction, and not its size. The other quantities are unchecked. No measured shift was compared for Ca. Measured with Sr alone, in other stacks: the most negative of five caps of unknown dose (Kirsch et al., Applied Physics Letters, 2008), whose shifts were 0.25 to 0.6 V in size (Sivasubramani et al., VLSI Symposium 2007).", "limits": "There is no silicon channel, gate metal or fixed charge, and the layer was put at the interface by hand. The potentials have no explicit long-range electrostatics. PET-MAD's energies favour large dipoles more than r²SCAN's do, so it probably exaggerates differences between layers. The slab's free faces can set its gap. The melt's height is fixed by an assumed volume for each oxide, which the added thickness mostly repeats.", "note": "This is one small glass. Its step scatters from glass to glass by 0.6 to 1.2 V, depending on the layer, so only the mean of many is a prediction. A state's shares are as the DFT code divides it among the atoms, and another division would give other shares.", "zero_of_the_shifts": "The blank only adds HfO₂ to HfO₂, which should shift nothing, yet its vacuum step lies 0.26 ± 0.05 V from that of the stack with no layer, for an unknown cause. So the zero of these shifts is unsure by about that much, and those from the blank were mostly more negative than the measured ones.", "threshold_shift_of_all_cells_V": {"mean": -1.085, "standard_error": 0.088, "cells": 127, "mean_from_the_stack_with_no_layer": -0.816}, "r2SCAN": {"vacuum_step_hafnia_less_silica_eV": 0.173, "slab_gap_eV": 3.806, "highest_filled_state_shares": {"Si": 0.0, "O": 0.94, "Hf": 0.04, "Sr": 0.01, "Ca": 0.01}, "lowest_empty_state_shares": {"Si": 0.3, "O": 0.63, "Hf": 0.0, "Sr": 0.07, "Ca": 0.0}, "threshold_shift_V": -0.794, "largest_force_left_eV_per_angstrom": 0.678, "dopants": {"Ca": {"effective_coordination_number": 5.49, "oxygen_bond_angstrom": 2.387, "share_of_its_oxygens_on_Si": 0.73, "share_of_its_oxygens_on_Hf": 0.45}, "Sr": {"effective_coordination_number": 5.47, "oxygen_bond_angstrom": 2.559, "share_of_its_oxygens_on_Si": 0.62, "share_of_its_oxygens_on_Hf": 0.54}}, "Si_O_Si_bridges": 39, "oxygens_on_one_Si": 18, "O_O_bonds": 0}, "structure_from_the_learned_potentials": {"cell_angstrom": [10.5, 10.5, 29.0], "elements": "Si O O Si Si O O O O Si O O O Si O Si O Si O O O O Si O Si Si Si Si O O Si O O O Si Si Si Si O O O O Si O O O Si O O O O O O O O Si O O O O O O O O O Si O Si O Si O Si O O O Hf O O Hf O Hf Hf Hf O O Hf Hf O Hf O O O Hf O Hf O O O O O Hf Hf O O Hf O Hf O O O O O O Hf Hf O O Hf O O O O O Hf O Hf O O O Hf O Hf O O O Hf Hf O O Hf O O O O O Sr O O O Sr Sr O O O Sr Sr Ca O Ca Sr", "tags": "0111101011101010110111000111001100110100100001010011111111011110001000012122112121212112222112111121222122111121111221221211222222122112121121211111111111111111", "positions_angstrom": [[6.169, 8.598, 8.522], [10.335, 0.172, 12.268], [9.652, 3.092, 9.932], [9.379, 9.94, 11.13], [0.272, 6.263, 12.49], [3.147, 6.063, 6.763], [7.05, 4.51, 11.941], [7.966, 6.501, 6.019], [5.542, 8.153, 9.883], [8.611, 8.164, 13.288], [10.11, 7.634, 12.993], [3.481, 0.656, 8.182], [7.689, 6.815, 13.202], [1.668, 5.991, 7.453], [5.093, 9.34, 12.296], [1.436, 3.488, 6.154], [2.899, 9.587, 14.327], [3.077, 0.313, 15.331], [7.749, 8.847, 8.713], [4.615, 0.525, 15.776], [5.125, 1.078, 10.194], [1.318, 6.624, 11.388], [9.06, 3.06, 6.499], [9.16, 4.525, 7.144], [2.323, 1.757, 8.37], [10.314, 3.681, 11.336], [7.04, 6.086, 11.85], [2.552, 6.587, 10.399], [2.502, 4.258, 5.141], [5.231, 5.897, 5.363], [8.655, 7.727, 9.5], [9.798, 5.152, 11.801], [0.892, 1.212, 8.892], [1.892, 6.64, 8.933], [4.931, 8.072, 11.362], [9.63, 1.32, 13.302], [6.396, 6.218, 6.507], [5.322, 8.323, 17.183], [6.425, 4.864, 7.444], [9.197, 1.808, 7.533], [1.388, 3.752, 11.149], [5.918, 7.503, 7.362], [6.14, 3.351, 6.867], [2.119, 2.193, 6.818], [5.834, 2.175, 7.937], [2.951, 2.868, 9.358], [3.899, 4.96, 5.79], [3.345, 7.891, 10.944], [10.445, 3.09, 5.559], [4.702, 3.563, 6.118], [1.068, 5.658, 13.774], [3.733, 2.936, 11.97], [3.421, 5.218, 10.539], [10.028, 2.75, 12.602], [5.508, 6.67, 11.935], [2.966, 3.666, 10.779], [7.856, 6.808, 10.584], [9.036, 0.649, 10.025], [7.493, 2.953, 5.984], [5.259, 8.007, 15.612], [3.802, 8.439, 17.858], [9.827, 8.652, 10.226], [2.516, 1.725, 14.743], [9.209, 6.753, 8.351], [0.376, 6.528, 6.532], [5.028, 0.92, 8.601], [8.216, 9.263, 12.098], [9.854, 1.72, 9.015], [5.696, 10.062, 8.101], [9.309, 6.097, 6.902], [1.32, 4.409, 7.514], [0.461, 5.335, 15.294], [7.342, 10.153, 22.042], [7.205, 1.305, 16.039], [2.089, 2.418, 23.807], [5.593, 3.789, 22.332], [0.791, 6.133, 18.907], [0.594, 9.109, 18.281], [3.844, 6.373, 23.435], [3.646, 5.505, 18.829], [2.092, 3.788, 22.334], [5.845, 1.02, 17.396], [9.092, 9.04, 22.334], [5.143, 2.926, 17.857], [5.595, 5.228, 23.858], [7.246, 2.932, 19.68], [0.186, 7.817, 19.742], [7.341, 7.628, 21.85], [0.344, 6.374, 23.435], [0.339, 7.626, 21.85], [9.092, 7.669, 23.808], [5.644, 8.682, 20.177], [2.393, 9.969, 18.67], [5.594, 10.478, 23.857], [2.047, 4.955, 17.713], [7.32, 1.232, 18.831], [9.375, 5.269, 15.435], [5.857, 6.122, 20.28], [2.089, 7.668, 23.81], [1.931, 1.042, 19.832], [2.091, 9.038, 22.336], [7.344, 6.374, 23.434], [3.837, 7.626, 21.851], [9.194, 3.47, 20.121], [0.342, 1.125, 23.432], [0.342, 10.152, 22.044], [0.501, 2.506, 19.554], [5.905, 6.965, 17.924], [2.202, 8.556, 20.185], [7.435, 4.435, 18.295], [0.338, 2.376, 21.848], [6.39, 9.484, 17.485], [1.212, 6.358, 16.295], [9.293, 5.297, 18.571], [7.344, 7.435, 19.749], [9.092, 10.478, 23.858], [3.836, 2.376, 21.849], [5.356, 4.903, 17.43], [0.344, 4.904, 22.045], [2.093, 10.477, 23.858], [1.243, 3.926, 15.576], [5.59, 2.419, 23.803], [2.061, 3.652, 20.177], [4.289, 7.172, 19.865], [2.095, 5.226, 23.859], [3.843, 1.125, 23.433], [9.09, 2.419, 23.804], [3.843, 4.903, 22.044], [5.59, 7.669, 23.806], [9.093, 3.79, 22.332], [0.16, 3.893, 17.937], [7.343, 1.126, 23.431], [3.842, 10.152, 22.044], [10.153, 1.43, 14.838], [3.638, 5.234, 16.32], [5.592, 9.04, 22.333], [3.684, 2.432, 19.514], [7.338, 2.378, 21.847], [5.408, 3.362, 20.282], [1.02, 2.042, 16.376], [9.094, 5.228, 23.858], [8.941, 8.869, 20.144], [7.343, 4.905, 22.042], [4.194, 0.625, 18.777], [10.442, 1.373, 17.93], [6.923, 2.35, 11.084], [2.441, 2.847, 17.78], [8.015, 1.328, 13.161], [8.992, 6.236, 20.261], [7.932, 3.286, 14.951], [6.387, 10.104, 14.322], [8.376, 8.735, 14.753], [6.274, 4.843, 15.722], [2.113, 0.203, 16.675], [3.288, 0.357, 11.964], [3.483, 3.857, 14.308], [2.993, 7.606, 15.495], [8.586, 7.105, 17.921], [7.571, 6.745, 15.769], [8.897, 10.038, 17.553]]}, "structure_after_r2SCAN": {"cell_angstrom": [10.5, 10.5, 29.0], "elements": "Si O O Si Si O O O O Si O O O Si O Si O Si O O O O Si O Si Si Si Si O O Si O O O Si Si Si Si O O O O Si O O O Si O O O O O O O O Si O O O O O O O O O Si O Si O Si O Si O O O Hf O O Hf O Hf Hf Hf O O Hf Hf O Hf O O O Hf O Hf O O O O O Hf Hf O O Hf O Hf O O O O O O Hf Hf O O Hf O O O O O Hf O Hf O O O Hf O Hf O O O Hf Hf O O Hf O O O O O Sr O O O Sr Sr O O O Sr Sr Ca O Ca Sr", "tags": "0111101011101010110111000111001100110100100001010011111111011110001000012122112121212112222112111121222122111121111221221211222222122112121121211111111111111111", "positions_angstrom": [[6.169, 8.598, 8.522], [10.242, 0.198, 12.172], [9.651, 3.097, 9.903], [9.286, 9.95, 11.061], [0.186, 6.328, 12.4], [3.147, 6.063, 6.763], [6.98, 4.539, 12.0], [7.966, 6.501, 6.019], [5.483, 8.083, 9.82], [8.541, 8.224, 13.212], [10.025, 7.712, 12.87], [3.481, 0.656, 8.182], [7.644, 6.856, 13.139], [1.668, 5.991, 7.453], [4.968, 9.42, 12.134], [1.436, 3.488, 6.154], [2.508, 9.334, 13.998], [2.639, 0.097, 14.954], [7.749, 8.847, 8.713], [4.169, 0.524, 15.298], [5.089, 1.08, 10.177], [1.229, 6.673, 11.297], [9.06, 3.06, 6.499], [9.16, 4.525, 7.144], [2.323, 1.757, 8.37], [10.27, 3.696, 11.33], [6.972, 6.114, 11.823], [2.515, 6.561, 10.405], [2.502, 4.258, 5.141], [5.231, 5.897, 5.363], [8.635, 7.714, 9.499], [9.745, 5.183, 11.718], [0.892, 1.212, 8.892], [1.892, 6.64, 8.933], [4.862, 8.092, 11.297], [9.426, 1.314, 13.153], [6.396, 6.218, 6.507], [5.096, 8.353, 16.69], [6.425, 4.864, 7.444], [9.197, 1.808, 7.533], [1.349, 3.684, 11.213], [5.918, 7.503, 7.362], [6.14, 3.351, 6.867], [2.119, 2.193, 6.818], [5.834, 2.175, 7.937], [2.912, 2.863, 9.389], [3.899, 4.96, 5.79], [3.291, 7.876, 10.903], [10.445, 3.09, 5.559], [4.702, 3.563, 6.118], [0.994, 5.775, 13.672], [3.738, 2.868, 11.984], [3.355, 5.184, 10.577], [9.852, 2.797, 12.583], [5.458, 6.717, 11.913], [2.928, 3.629, 10.851], [7.8, 6.771, 10.533], [8.993, 0.635, 9.928], [7.493, 2.953, 5.984], [4.946, 7.956, 15.152], [3.645, 8.42, 17.512], [9.799, 8.65, 10.204], [2.017, 1.472, 14.32], [9.209, 6.753, 8.351], [0.376, 6.528, 6.532], [5.028, 0.92, 8.601], [8.104, 9.255, 11.982], [9.854, 1.72, 9.015], [5.696, 10.062, 8.101], [9.309, 6.097, 6.902], [1.32, 4.409, 7.514], [0.34, 5.232, 15.101], [7.167, 10.032, 21.641], [6.433, 1.799, 15.308], [1.914, 2.297, 23.406], [5.418, 3.668, 21.931], [0.582, 5.893, 18.664], [0.4, 8.917, 17.91], [3.669, 6.252, 23.034], [3.434, 5.533, 18.536], [1.917, 3.667, 21.933], [5.524, 1.087, 16.901], [8.916, 8.918, 21.934], [4.807, 2.938, 17.465], [5.42, 5.106, 23.457], [7.103, 2.761, 19.295], [-0.016, 7.637, 19.358], [7.166, 7.506, 21.45], [0.169, 6.253, 23.034], [0.164, 7.505, 21.449], [8.917, 7.548, 23.407], [5.511, 8.602, 19.785], [2.156, 9.864, 18.272], [5.419, 10.357, 23.456], [1.905, 4.787, 17.467], [7.124, 1.198, 18.196], [9.244, 5.232, 15.208], [5.654, 5.998, 19.636], [1.914, 7.547, 23.409], [1.787, 0.907, 19.513], [1.916, 8.917, 21.935], [7.169, 6.253, 23.033], [3.662, 7.505, 21.45], [9.025, 3.338, 19.743], [0.167, 1.004, 23.031], [0.167, 10.031, 21.643], [0.32, 2.338, 19.234], [5.826, 7.084, 17.442], [2.054, 8.414, 19.773], [7.258, 4.306, 17.98], [0.163, 2.255, 21.447], [6.149, 9.586, 16.772], [1.059, 6.205, 16.166], [9.142, 5.135, 18.198], [7.182, 7.305, 19.358], [8.917, 10.356, 23.457], [3.661, 2.255, 21.448], [5.236, 4.952, 17.318], [0.169, 4.782, 21.644], [1.918, 10.356, 23.458], [1.088, 3.798, 15.236], [5.414, 2.298, 23.402], [1.892, 3.549, 19.736], [4.06, 7.231, 19.437], [1.92, 5.105, 23.459], [3.668, 1.004, 23.032], [8.914, 2.298, 23.403], [3.668, 4.781, 21.644], [5.415, 7.548, 23.405], [8.918, 3.669, 21.931], [-0.036, 3.677, 17.549], [7.168, 1.004, 23.03], [3.666, 10.031, 21.644], [9.725, 1.341, 14.735], [3.491, 5.118, 16.111], [5.417, 8.919, 21.933], [3.502, 2.288, 19.155], [7.163, 2.257, 21.447], [5.266, 3.216, 19.866], [0.72, 1.958, 16.09], [8.918, 5.107, 23.457], [8.773, 8.757, 19.756], [7.168, 4.784, 21.641], [3.982, 0.544, 18.297], [10.232, 1.176, 17.695], [6.83, 2.432, 10.919], [2.251, 2.671, 17.39], [7.858, 1.29, 12.798], [8.792, 6.089, 19.887], [7.663, 3.555, 14.36], [6.22, 10.146, 14.057], [8.28, 8.826, 14.653], [6.084, 4.915, 15.551], [1.766, 0.062, 16.342], [3.051, 0.315, 11.88], [3.787, 3.227, 14.644], [2.805, 7.236, 14.979], [8.487, 7.004, 17.599], [7.388, 6.744, 15.562], [8.761, 9.833, 17.184]]}, "run_times": ["melt and quench of 2 cells with the learned potential PET-MAD, 64 runs (160 atoms): 2,532 to 5,174 s each on 4 vCPUs (AMD EPYC, Intel Xeon).", "r²SCAN relaxation, 127 runs (160 atoms): 103 to 1,049 s each on 16 vCPUs (AMD EPYC, Intel Xeon).", "HSE06 single point, 4 runs (160 atoms): 415 to 643 s each on 16 vCPUs (AMD EPYC)."]}